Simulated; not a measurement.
{"formula": "HfZrC", "space_group": "C2/m", "property": "plasma frequency and Fermi velocity", "method": {"name": "r²SCAN", "program": "The DFT code and BoltzTraP2 26.3.1", "known_error": "In our tests on 28 metals, its plasma frequencies missed the measured ones by 13% in the median and were mostly too high, most of all in the magnets Fe and FeSn, at 1.7 and 2.6 times the measured."}, "notes": ["BoltzTraP2 interpolated the bands from 1429 irreducible k-points. The sums over the Fermi surface are at 300 K, without spin–orbit coupling. The plasma frequency is Drude's, unscreened. All electrons are taken to have one mean free path λ, which isn't calculated. Correlations that make electrons heavier are left out."], "structure": {"cell": {"a": 10.795, "b": 3.311, "c": 5.738, "beta": 100.23}, "sites": [["Hf", "4i", 0.1162, 0, 0.3722], ["Zr", "4i", 0.3817, 0, 0.1271], ["C", "2a", 0, 0, 0], ["C", "2d", 0, 0.5, 0.5]], "relaxed_in": "r²SCAN", "starting_structure": "a calculated one from the Alexandria database"}, "values": {"plasma_frequency_eV": 3.85, "rms_fermi_velocity_1e5_m_per_s": 4.05, "resistivity_times_mean_free_path_1e-16_ohm_m2": 14.6, "lowest_plasma_frequency_eV": 3.11, "highest_plasma_frequency_eV": 4.24, "resistivity_times_mean_free_path_along_best_axis_1e-16_ohm_m2": 12.4, "resistivity_times_mean_free_path_along_worst_axis_1e-16_ohm_m2": 21.2}, "ground_state": {"method": "r²SCAN", "program": "dft", "energy_above_hull_meV_per_atom": 41, "magnetic_order": "none"}, "notes_on_the_results": {"notes": ["The plasma frequency is 4.24 eV at 2° from c, 4.11 along b and 3.11 at 2° from the normal to the bc plane, with a root mean square of 3.85.", "The resistivity times λ is 12.4 × 10⁻¹⁶ Ω m² at 2° from c, 12.8 along b and 21.2 at 2° from the normal to the bc plane, with a harmonic mean of 14.6."]}, "run_times": {"this_property": ["r²SCAN single point with band energies (6 atoms, 432 k-points, bands at 214 k-points): 23 s on 4 vCPUs (AMD EPYC).", "r²SCAN single point with band energies, 4 runs (6 atoms, 432 k-points): from 8 s (bands at 320 k-points) to 14 s (bands at 1,429 k-points) on 16 vCPUs (AMD EPYC), summing to 43 s.", "BoltzTraP2, band interpolation and Boltzmann transport, 3 runs (6 atoms, 4 bands): from 3 s (214 irreducible k-points) to 9 s (1,429 irreducible k-points) on 4 vCPUs (AMD EPYC), summing to 16 s.", "Together these used 14 vCPU-minutes."]}}